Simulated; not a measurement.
{"property": "adsorption energy", "adsorbate": "BCl3", "adsorbate_name": "boron trichloride", "adsorbate_formula": "BCl3", "surface": "bare Ru(0001)", "series": ["Adsorption of chlorinating gases on bare Ru(0001), changing the gas", "Adsorption of compounds of B on bare Ru(0001), changing the ligands", "Adsorption of the compounds MCl3 on bare Ru(0001), changing the central atom M", "Adsorption of BCl3 on the close-packed faces of bare metals, changing the metal", "Adsorption of BCl3 on the metals, nitrides and oxides that meet in selective deposition, changing the surface", "Adsorption of BCl3 on Ru(0001), changing how the surface is ended"], "definition": "The energy of the slab with one adsorbate, less those of the relaxed clean slab and the free adsorbate, so that a negative one means binding. It has no zero-point, thermal or spin–orbit term.", "method": "Plane-wave PAW DFT, with a dipole correction and Gaussian smearing of 0.2 eV, extrapolated to none. r²SCAN+rVV10 relaxed the slabs at a cutoff of 570 eV with a shifted 2×2 mesh, and their energies are single points with a shifted 3×3 mesh. rev-vdW-DF2 and vdW-DF2 each relaxed the lowest structure and its references again, with no search of its own (so a looser form may be lower in it) and with the slab scaled to its own lattice, at 510 eV (570 for vdW-DF2). The free adsorbate is in a box, at Γ with 0.01 eV of smearing. The DFT code's cutoffs are the middle of a smooth edge, and its single points have its search for lower electronic states. The slab's runs have no spin.", "slab": "The slab was cut from the bulk crystal, with 4 atomic layers. The lowest 2 are held at the bulk's places. Its cell has 64 Ru, and one adsorbate on one side, which is 0.99 per nm².", "search": "The learned potential PET-MAD with D3 and another learned potential proposed poses from 208 starts and 48 further moves. DFT took a few steps in 13 trials, and went on to relax 7. The search was for the whole molecule, and didn't look for its reactions, whose products may lie much lower. Starts were put in contact, so a barrier may lie between the gas and a structure here.", "known_errors": "Against 16 measured energies of NH₃ and small organic molecules on Cu, Ag, Au and Pt, r²SCAN+rVV10 failed our check. It missed them by 0.22 eV on average (31% of their mean), always binding too strongly, and changes between like cases by 0.22 eV (42%). The other methods' errors in the energies were 11% in rev-vdW-DF2, 34% in vdW-DF2 and 55% in RPBE (4 cases). None of those adsorbates had B or Cl. Against the RPA on its own structures, on Cu, Ru, Mo and TiN, r²SCAN+rVV10 bound molecules more strongly by 0.42 eV on average (44%, in 38 cases), and atoms and radicals by 0.45 eV (12%, in 17). rev-vdW-DF2 did so by 21% and 13%. In 70 random cases, two searches that were at least as thorough as this one differed by over 0.05 eV in five (by up to 1.2 eV, or about 50%), and in a sixth only one of them found a minimum with the molecule whole. So a lower structure is missed in a few per cent or more. In 25 cases, 1.3 to 2 times the area moved the energy by 0.02 eV on average (1%), and 0.19 at most. On ten metallic faces two more held layers moved CO's and O's energies by 0.06 eV on average (2%), and by 0.13 at most.", "adsorption_energy_eV": {"r²SCAN+rVV10": -1.97, "rev-vdW-DF2": -1.66, "vdW-DF2": -0.63}, "agreement": "The 3 functionals agree on the sign. They span 1.34 eV, or 68% of r²SCAN+rVV10's value.", "lower_product_from_another_start": {"about": "So in r²SCAN+rVV10 the whole adsorbate is at best metastable. The barrier to this wasn't calculated and may be high, and other products may lie lower.", "binding": "It is split into BCl2 (bonded to the surface's Ru) and Cl (bonded to the surface's Ru). Within the adsorbate 1 B–Cl bond opened.", "energy_from_the_same_zero_eV": {"r²SCAN+rVV10": -2.94, "rev-vdW-DF2": -2.59, "vdW-DF2": -1.43}}, "log10_of_the_desorption_rate_per_s": {"about": "Only an estimate, which takes the binding energy for the barrier. Its prefactor of 1e16 per second is assumed, and could be off by two or three powers of ten. Each 0.1 eV of error in the energy is about another, and r²SCAN+rVV10 mostly binds too strongly, so the true rate is probably higher, and may lie outside the range. A reaction may come first.", "150 °C": {"r²SCAN+rVV10": -7, "range_over_the_functionals": [-7, 8]}, "300 °C": {"r²SCAN+rVV10": -1, "range_over_the_functionals": [-1, 10]}}, "in_r²SCAN+rVV10": {"geometry": {"about": "A bond here is a distance within 0.4 Å of the sum of two covalent radii, or 0.3 Å with H.", "binding": "3 of its Cl are each bonded to 1 Ru of the surface; its B is bonded to 3 Ru of the surface.", "bonds_to_the_surface": {"adsorbate Cl (which had bonds to 1 B) to surface Ru": {"ang": [2.44, 2.44, 2.44], "bond_index_ICOBI": [0.26, 0.26, 0.26]}, "adsorbate B (which had bonds to 3 Cl) to surface Ru": {"ang": [2.34, 2.35, 2.35], "bond_index_ICOBI": [0.32, 0.32, 0.32]}}, "height_of_its_lowest_B_over_the_outermost_Ru_ang": 1.77, "its_most_changed_bonds_free_and_adsorbed_ang": {"B–Cl": [[1.739, 1.911], [1.739, 1.911], [1.739, 1.911]]}, "angles_free_and_adsorbed_deg": {"at its bonded B": [[120.0, 120.0, 120.0], [106.3, 106.4, 106.4]]}, "largest_move_in_the_slab_but_for_H_ang": {"Ru": 0.09}, "shortest_distance_to_its_periodic_images_ang": 7.73}, "parts_of_the_energy_eV": {"straining_the_slab": 0.21, "straining_the_adsorbate": 2.36, "joining_the_two_in_those_shapes": -4.54}, "rVV10's_term_within_the_whole_eV": -0.58, "bader_charges_e": {"net_on_the_adsorbate's_atoms": -0.58, "at_its_closest_bonds_before_and_after": {"adsorbate Cl (which had bonds to 1 B)": [-0.71, -0.6], "adsorbate B (which had bonds to 3 Cl)": [2.12, 1.23], "surface Ru": [-0.06, 0.08]}}, "dipole_of_the_free_adsorbate_debye": 0.0, "work_function_clean_and_covered_eV": [5.15, 4.83], "d_band_centre_of_the_clean_site_from_the_fermi_level_eV": {"Ru": -1.59}, "vibrations": {"about": "Harmonic and unscaled. The slab is fixed but for atoms bonded to the adsorbate (unless 6.5 or more times as heavy as their partner), so some modes are partly the slab's. The zero-point change is with all of it fixed. The adsorbed list has only modes with over 12% of their kinetic energy on the adsorbate. Modes against the surface are rough, and those under 100 cm⁻¹ aren't listed.", "free_per_cm": [956, 953, 471, 455, 254, 254], "adsorbed_per_cm": [531, 530, 397, 323, 256, 256, 248, 203, 203, 137, 126, 125], "change_of_zero_point_energy_on_adsorption_eV": -0.02}, "other_relaxed_structures": [{"binding": "Its B is bonded to 1 Ru of the surface; 3 of its Cl are each bonded to 1 Ru of the surface.", "closest_bonds": ["adsorbate B (which had bonds to 3 Cl) to surface Ru, 2.08 Å", "adsorbate Cl (which had bonds to 1 B) to surface Ru, 2.61 Å"], "energy_from_the_same_zero_eV": -1.73}], "structure": {"about": "In Å, from the slab's nearest atom, with z along the outward normal.", "cell_ang": [[10.788, 0.0, 0.0], [-5.394, 9.343, 0.0], [0.0, 0.0, 27.0]], "adsorbate": ["B -1.39 0.80 1.71", "Cl -2.92 -0.08 2.44", "Cl 0.14 -0.08 2.43", "Cl -1.39 2.57 2.44"], "nearest_atoms_of_the_slab": ["Ru 0.00 0.00 0.00", "Ru -2.79 0.00 0.00", "Ru -1.39 2.42 0.00", "Ru 2.67 0.03 -0.08", "Ru 1.31 -2.33 -0.08", "Ru -0.03 4.72 -0.08", "Ru -4.10 -2.33 -0.08", "Ru -2.76 4.71 -0.08", "Ru -5.46 0.03 -0.08", "Ru 1.35 2.39 -0.08", "Ru -1.40 -2.37 -0.08", "Ru -4.13 2.39 -0.08", "Ru -1.39 0.80 -2.10"]}}, "as_the_other_functionals_relaxed_it": {"rev-vdW-DF2": {"lattice_longer_by_percent": 0.5, "bond_from_its_Cl_to_Ru_ang": 2.45}, "vdW-DF2": {"lattice_longer_by_percent": 3.6, "binding": "Its B is bonded to 1 Ru of the surface; 3 of its Cl are each bonded to 1 Ru of the surface.", "bond_from_its_B_to_Ru_ang": 2.22}}, "orbital_levels_from_the_vacuum_eV": {"about": "An empty level within 1.2 eV of the vacuum is left out.", "r²SCAN+rVV10": {"free_adsorbate": {"highest_filled": -8.0, "lowest_empty": -2.4}}}, "runs_below": "They are those on the slab with its adsorbate, and any that ran out of memory. The references' had like inputs, and are left out with their warnings. The first steps were stopped after six on purpose, which the DFT code can call a failure.", "run_times": ["relaxations with a learned potential, and not DFT (68 atoms): 19 s on one shared H100.", "search for poses with the learned potential PET-MAD-S 1.6.0 and D3 (68 atoms): 778 s on 16 vCPUs (AMD EPYC).", "r²SCAN+rVV10 first steps from several poses in the DFT code, 4 runs (68 atoms): 432 to 806 s each on 8 vCPUs (AMD EPYC).", "r²SCAN+rVV10 relaxation, 2 runs (68 atoms): 225 to 244 s each on 8 vCPUs (AMD EPYC).", "r²SCAN+rVV10 forces at displaced structures, for vibrations, in the DFT code (68 atoms): 4,011 s on 8 vCPUs (AMD EPYC).", "r²SCAN+rVV10 single point, 4 runs (68 atoms): 378 to 756 s each on 8 vCPUs (AMD EPYC).", "rev-vdW-DF2 relaxation, 2 runs (68 atoms): 155 to 161 s each on 8 vCPUs (AMD EPYC).", "rev-vdW-DF2 single point, 2 runs (68 atoms): 140 to 157 s each on 8 vCPUs (AMD EPYC).", "vdW-DF2 relaxation, 2 runs (68 atoms): 188 to 389 s each on 8 vCPUs (AMD EPYC).", "vdW-DF2 single point, 2 runs (68 atoms): 122 to 131 s each on 8 vCPUs (AMD EPYC)."]}